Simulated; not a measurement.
{"property": "core-level binding energies and their shifts (XPS)", "surface": "amorphous InGaZnO₄ with 6.9 OH per nm²", "species": "W(CO)6 (hexacarbonyltungsten), adsorbed whole. No atom of it is within bonding distance of the surface. It accepts 2 hydrogen bonds.", "structure_from": "r²SCAN+rVV10 in our DFT code relaxed it, after a search with a learned potential. It's the lowest structure found in which the adsorbate stays whole, and its reactions, which may lead lower, weren't searched for. In that functional it lies at -0.73 eV from the clean slab and the free adsorbate.", "series": ["Core levels after adsorption of compounds of W on amorphous InGaZnO₄ with 6.9 OH per nm², changing the ligands", "Core levels after adsorption of W(CO)6 on hydroxylated amorphous oxides, changing the oxide"], "slab": "The slab was cut from a glass that the learned potential PET-MAD-S 1.6 quenched from the melt, and that r²SCAN+rVV10 relaxed to zero stress. Its lower part is held, and carries three split water molecules. That potential placed the water, and annealed the slab, and r²SCAN+rVV10 then chose among several forms. Here its cell has 61 O, 12 Zn, 12 In, 12 Ga, 14 H, W and 6 C in all, on 1.16 nm², which makes 0.86 of the added species per nm². This is one patch of 1.2 nm² of one glass, whose sites differ from each other and from other patches'. The clean face is metastable, as a rearranged form of a slab of 105 atoms lies about 0.4 eV lower in r²SCAN+rVV10.", "definition": "A binding energy is the energy that takes one electron out of that atom's core shell, with the other electrons relaxed and the nuclei held, as in the main line of an X-ray photoelectron spectrum (XPS). It counts from the clean face's vacuum level, with the substrate's own lines held where they are on the clean face, as spectra are aligned in practice. A measured spectrum counts from the sample's Fermi level, and so lies several eV lower, so it's the distances between the lines here, the substrate's included, that compare with one. A shift is this line less the other, so that a positive one is a higher binding energy. Its initial-state part is the change in the depth of the shell's Kohn–Sham level without a hole, and its final-state part is the rest, which is negative where the hole is better screened. Satellites, multiplets and vibrations are left out.", "method": "Plane-wave PAW DFT in VASP 6.6.1, in r²SCAN, HSE06 and PBEsol, all on that one structure, with a cutoff of 450 eV, real-space projectors, Gaussian smearing of 0.05 eV, the Γ point, and the Coulomb kernel cut off across the vacuum. The PAW files are O, Zn, In_d, Ga_d, H, W_sv_GW and C. Each energy is the difference of two self-consistent total energies, with and without the hole (ΔSCF). The hole is spherical and has no spin, and the rest of the core is frozen. The runs have no spin. The electron leaves the slab. Our own classical correction turns the thin slab, with a hole in every cell, into a thick solid with one hole. It treats the hole as a charge in a layered dielectric (after Komsa and Pasquarello, Phys. Rev. Lett. 110, 095505, 2013), whose permittivity is the slab's own answer to a field in r²SCAN. With a hole the bands' fillings are held, with few or no empty bands, so VASP's warnings of too few bands and of their order are expected. The energy is minimised until a step gains under 3 meV, or for at most 16 steps (twice, if those still gain over 30), in PBEsol from the ground state's orbitals, and then in each other functional from the last one's. That aims at the state which grows out of the ground state, though where the hole pulls an empty level down, electrons can drift into it. Charges are Bader's, from critic2, and count the hole's own. They're only a rough guide to a shift, since a hole makes its atom's basin swell, and the border between two atoms of one element moves easily. So a species' gain of Bader electrons overstates what the hole draws from the slab, most of all where its atom is bonded to the surface. A bond here is a distance within about 0.4 Å of the sum of two covalent radii.", "scale": "The calculation gives only differences, so each functional is made to match one measured line of each element, which no shift depends on: W 4f7/2 at 31.4 eV from the Fermi level in tungsten (as given by the X-Ray Data Booklet), with HSE06 made to match r²SCAN on a smaller cell of it; O 1s at 539.9 eV in H2O gas (as given by Ozaki et al., 2016); C 1s at 290.84 eV in CH4 gas (as given by Wang and Chong, 2025); Ga 2p3/2 at 1116.4 eV from the Fermi level in gallium (as given by the X-Ray Data Booklet), with HSE06 made to match r²SCAN on GaMe3 gas instead; In 3d5/2 at 443.9 eV from the Fermi level in indium (as given by the X-Ray Data Booklet), with HSE06 made to match r²SCAN on InMe3 gas instead; Zn 2p3/2 at 1021.8 eV from the Fermi level in zinc (as given by the X-Ray Data Booklet), with HSE06 made to match r²SCAN on ZnMe2 gas instead. ", "known_errors": "Our lab check was on OH, water and small molecules on oxides, half of them on TiO₂. r²SCAN missed 14 measured shifts between two lines of one element in one sample by 0.30 eV on average, or 11% of their mean size (HSE06 by 0.31 eV and PBEsol by 0.29 eV), and by 1.1 at most, and had the right sign in 14 of the 14 of 0.2 eV or more. It missed 4 distances between lines of unlike elements by 0.34 eV on average, or 0.16% (HSE06 by 0.26 eV and PBEsol by 0.53 eV), and by 0.5 at most. That met our own marks. It had no case like this one, with such a species on this sort of substrate, so these values' errors may be larger. A transition metal's own line in a compound is less sure: r²SCAN missed 6 measured shifts of Ti, Cr, Fe and Co between gases by 0.45 eV on average, or 18% (HSE06 by 0.30 eV). The scale of W, Ga, In and Zn is set in a metallic crystal, and carries over to other materials less well. On such scales r²SCAN's binding energies of gases were off from measurements by -0.1 to +0.1 eV for Sn, -1.2 to -0.3 eV for Ti, -1.1 to -0.3 eV for Cr, +0.3 to +0.4 eV for Fe and +0.2 to +0.9 eV for Co (at most 0.3%), and no other element was tested. A distance between such a line and another element's has that error too, and shifts between like compounds should be surer. On the molecules by which we chose the PAW files, r²SCAN's shifts differed on average from those of all-electron PySCF, whose whole core relaxes, by 0.07 eV for W (1%; 4 molecules; 0.03 eV in the final-state part alone), 0.03 eV for O (2%; 8 molecules; 0.05 eV in the final-state part alone), 0.05 eV for C (1%; 10 molecules; 0.03 eV in the final-state part alone), 0.04 eV for Ga (2%; 4 molecules; 0.29 eV in the final-state part alone), 0.04 eV for In (2%; 3 molecules; 0.08 eV in the final-state part alone) and 0.14 eV for Zn (6%; 3 molecules; 0.29 eV in the final-state part alone). In tests on a few insulators and semiconductors, a line moved by 0.03 eV on average and 0.16 at most with the holes twice as far apart, at the same coverage (21 holes, in PBEsol); by 0.03 eV on average and 0.10 at most with a thicker slab (9 holes, in PBEsol); by 0.01 eV on average and 0.08 at most with a finer k-mesh (15 holes, in PBEsol); by 0.03 eV on average and 0.13 at most with a cutoff of 600 eV and exact projectors (9 holes, in r²SCAN). Between our thin slabs of one compound, the distance of the substrate's own lines from each other varies by up to about 0.4 eV (0.7 in SrTiO₃). No shift of a surface species from a free molecule was checked against measurements, and such a one also has the error of the face's vacuum level. The lines are for this coverage, and include the field of the species in the other cells. In three PBEsol tests outside metals, a quarter of the coverage moved a line by 0.14 to 0.37 eV, or 14 to 27% of the species' change to the vacuum level. A line also depends on its structure: bonds 0.02 Å shorter moved one molecule's Hf 4f by 0.22 eV.", "substrate": {"about": "Its own lines are of a hole on one atom near the clean slab's middle, which is only 5 Å under its outermost atoms, moved by their initial-state shifts to the mean of that element's atoms there.", "binding_energy_eV": {"In 3d5/2": {"r²SCAN": 448.97, "HSE06": 449.05, "PBEsol": 448.82}, "Ga 2p3/2": {"r²SCAN": 1121.72, "HSE06": 1121.84, "PBEsol": 1121.49}, "Zn 2p3/2": {"r²SCAN": 1025.85, "HSE06": 1025.97, "PBEsol": 1025.75}, "O 1s": {"r²SCAN": 534.55, "HSE06": 534.54, "PBEsol": 534.64}}, "standard_deviation_of_those_atoms'_levels_in_r²SCAN_eV": {"In": 0.35, "Ga": 0.36, "Zn": 0.21, "O": 0.43}, "electronic_permittivity_in_the_slab's_middle_in_r²SCAN": 4.0, "change_of_the_vacuum_level_from_the_clean_face's_in_r²SCAN_eV": 0.18}, "lines": [{"line": "W 4f7/2", "atom": "W1", "which_is": "W in W(CO)6 (which has no bond to the surface), bonded to 6 C", "atoms_like_it_with_itself": 1, "bond_lengths_ang": {"C": [2.03, 2.04, 2.04, 2.05, 2.05, 2.07]}, "height_over_the_clean_face's_outermost_heavy_atom_ang": 2.1, "binding_energy_eV": {"r²SCAN": 36.92, "HSE06": 36.68, "PBEsol": 36.82}, "in_r²SCAN": {"bader_charge_without_and_with_the_hole_e": [1.57, 1.32], "species'_gain_of_bader_electrons_with_the_hole": 0.06, "correction_for_the_hole's_images_already_included_eV": 3.27}}, {"line": "O 1s", "atom": "O2", "which_is": "O in W(CO)6 (which has no bond to the surface), bonded to C", "atoms_like_it_with_itself": 6, "bond_lengths_ang": {"C": [1.14]}, "height_over_the_clean_face's_outermost_heavy_atom_ang": 1.9, "binding_energy_eV": {"r²SCAN": 538.66, "HSE06": 538.71, "PBEsol": 538.58}, "shifts": [{"from": "the substrate's own line", "eV": {"r²SCAN": 4.11, "HSE06": 4.18, "PBEsol": 3.94}, "initial-state_part_in_r²SCAN_eV": 3.07, "final-state_part_in_r²SCAN_eV": 1.04}], "in_r²SCAN": {"bader_charge_without_and_with_the_hole_e": [-1.14, -0.69], "species'_gain_of_bader_electrons_with_the_hole": 0.06, "range_of_the_like_atoms'_initial-state_shifts_from_this_one_eV": [-0.04, 0.06], "correction_for_the_hole's_images_already_included_eV": 3.26}}, {"line": "C 1s", "atom": "C3", "which_is": "C in W(CO)6 (which has no bond to the surface), bonded to O and W", "atoms_like_it_with_itself": 6, "bond_lengths_ang": {"O": [1.14], "W": [2.07]}, "height_over_the_clean_face's_outermost_heavy_atom_ang": 2.0, "binding_energy_eV": {"r²SCAN": 292.34, "HSE06": 292.75, "PBEsol": 292.26}, "in_r²SCAN": {"bader_charge_without_and_with_the_hole_e": [0.92, 0.39], "species'_gain_of_bader_electrons_with_the_hole": 0.05, "range_of_the_like_atoms'_initial-state_shifts_from_this_one_eV": [-0.07, 0.06], "correction_for_the_hole's_images_already_included_eV": 3.26}}], "agreement_of_the_functionals": {"shifts_whose_sign_they_agree_on": 1, "shifts_whose_sign_they_disagree_on": 0, "their_mean_span": "0.24 eV, or 6% of the shifts' mean size"}, "clean_face's_top_atoms'_binding_energies_in_r²SCAN_eV": ["O bonded to H, Ga and In, 2.7 Å deep: 535.99", "O bonded to H, Ga and In, 0.3 Å deep: 537.20", "O bonded to H and Ga, 0.0 Å deep: 536.09", "O bonded to H and Ga, 0.4 Å deep: 536.46", "O bonded to H and 2 Zn, 1.8 Å deep: 536.45", "O bonded to H, In and Zn, 0.5 Å deep: 535.83"], "structure": {"about": "In Å, with z along the outward normal. The atoms with lines are numbered, and the rest of the species and the slab's nearest atoms follow.", "cell_ang": [[10.829, 0.0, 0.0], [0.318, 10.751, 0.0], [0.0, 0.0, 27.0]], "atoms": ["W1 0.00 0.00 0.00", "O2 2.69 1.73 -0.17", "C3 1.72 1.13 -0.14", "C -0.09 0.43 2.00", "O -0.13 0.68 3.12", "C 1.15 -1.64 0.39", "O 1.78 -2.58 0.60", "C -1.23 1.60 -0.40", "O -1.96 2.45 -0.59", "C 0.17 -0.42 -1.99", "O 0.28 -0.69 -3.10", "C -1.67 -1.14 0.19", "O -2.61 -1.78 0.33", "H -3.48 -2.43 -1.59", "H -0.55 -2.83 -2.90", "H 3.38 -1.95 -1.38", "H -3.16 4.35 -2.07", "H -0.67 2.08 -3.16", "O 3.16 -1.09 -1.73", "O -3.17 -2.55 -2.49", "O -2.42 4.60 -2.64", "O -1.27 1.86 -3.89", "O 1.34 2.64 -2.81", "H -2.32 0.43 -4.35", "O -0.55 -3.67 -3.37", "H -5.66 3.23 -1.52", "H 1.31 3.56 -2.52", "O 0.08 -2.26 -6.00", "Zn -0.09 1.75 -5.47", "Ga 0.56 -3.61 -4.89", "O -5.01 3.29 -2.23", "O 1.83 1.56 -5.41", "O -2.84 -0.25 -4.82"]}, "run_times": ["the ground state of a slab in VASP, in PBEsol and then r²SCAN and then HSE06, with its answer to a field (118 atoms): 2,369 s on 16 vCPUs (AMD EPYC).", "a core hole of a slab in VASP, in PBEsol and then r²SCAN and then HSE06, 3 runs (118 atoms): 1,440 to 1,768 s each on 16 vCPUs (Intel Xeon)."]}